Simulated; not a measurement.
{"formula": "Ca2CuSi3", "space_group": "Fmmm", "property": "plasma frequency and Fermi velocity", "method": {"name": "r²SCAN", "program": "The DFT code and BoltzTraP2 26.3.1", "known_error": "In our tests on 28 metals, its plasma frequencies missed the measured ones by 13% in the median and were mostly too high, most of all in the magnets Fe and FeSn, at 1.7 and 2.6 times the measured."}, "notes": ["BoltzTraP2 interpolated the bands from 175 irreducible k-points. The sums over the Fermi surface are at 300 K, without spin–orbit coupling. The plasma frequency is Drude's, unscreened. All electrons are taken to have one mean free path λ, which isn't calculated. Correlations that make electrons heavier are left out."], "structure": {"cell": {"a": 8.027, "b": 8.687, "c": 13.907}, "sites": [["Ca", "8f", 0.25, 0.25, 0.25], ["Ca", "8h", 0, 0.2458, 0], ["Cu", "8i", 0, 0, 0.3332], ["Si", "8i", 0, 0, 0.1683], ["Si", "16n", 0.2461, 0, 0.4159]], "relaxed_in": "r²SCAN", "starting_structure": "a calculated one, made by putting other elements into a structure from the Materials Project or the Crystallography Open Database and relaxing it with the learned potential PET-OMat"}, "values": {"plasma_frequency_eV": 2.01, "rms_fermi_velocity_1e5_m_per_s": 4.99, "resistivity_times_mean_free_path_1e-16_ohm_m2": 62.1, "lowest_plasma_frequency_eV": 1.58, "highest_plasma_frequency_eV": 2.29, "resistivity_times_mean_free_path_along_best_axis_1e-16_ohm_m2": 50.0, "resistivity_times_mean_free_path_along_worst_axis_1e-16_ohm_m2": 104}, "ground_state": {"method": "r²SCAN", "program": "dft", "energy_above_hull_meV_per_atom": 0, "magnetic_order": "none"}, "notes_on_the_results": {"notes": ["The plasma frequency is 2.29 eV along a, 2.10 along c and 1.58 along b, with a root mean square of 2.01. On their own k-mesh, these sums have 0.13 states per eV and atom at the Fermi level.", "The resistivity times λ is 50.0 × 10⁻¹⁶ Ω m² along a, 53.4 along c and 104 along b, with a harmonic mean of 62.1."]}, "run_times": {"this_property": ["r²SCAN single point with band energies, 3 runs (12 atoms, 192 k-points): from 10 s (bands at 62 k-points) to 24 s (bands at 320 k-points) on 16 vCPUs (AMD EPYC), summing to 49 s.", "BoltzTraP2, band interpolation and Boltzmann transport, 2 runs (12 atoms, 5 bands): 2 s (62 irreducible k-points) and 3 s (175 irreducible k-points) on 4 vCPUs (Intel Xeon).", "Together these used 13 vCPU-minutes."]}}